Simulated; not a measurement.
{"formula": "Mn2SiO4", "space_group": "Pnma", "property": "the elastic constants, and the bulk, shear and Young's moduli", "method": {"name": "small strains, starting from the crystal as relaxed in MS2", "program": "VASP 6.6.1", "run_in": "MS2", "as_run": ["VASP strained the relaxed crystal, in MS2."], "in_general": "The cell is strained slightly along each independent direction, its atoms are relaxed, and the elastic constants are read from the stresses, in the ground state's own method and magnetic order. The moduli are Hill's means for a dense polycrystal at 0 K. They say how a perfect crystal gives at first, and nothing of when it yields or breaks. Our DFT code, VASP or ABINIT gives the forces and stresses, and our own scripts fit the constants to them. Outside our DFT code they also relax the atoms, and they correct VASP's stress for its cutoff."}, "notes": ["VASP strained the relaxed crystal, in MS2."], "values": {"bulk_modulus_in_GPa": 129, "shear_modulus_in_GPa": 48, "Young's_modulus_in_GPa": 127}, "structure": {"cell": {"a": 10.524, "b": 6.25, "c": 4.884}, "sites": [["Mn", "4a", 0, 0, 0], ["Mn", "4c", 0.2184, 0.25, 0.4838], ["Si", "4c", 0.4029, 0.25, 0.9261], ["O", "4c", 0.0475, 0.25, 0.7109], ["O", "4c", 0.4056, 0.25, 0.2583], ["O", "8d", 0.1648, 0.5406, 0.2849]], "relaxed_in": "MS2", "starting_structure": "a measured one from the Crystallography Open Database"}, "notes_on_the_results": {"notes": ["Elastic constants in GPa (atoms relaxed under strains of about 1%, x along a and y in the plane of a and b): C₁₁ = 158, C₁₂ = 95.3, C₁₃ = 88.6, C₂₂ = 210, C₂₃ = 101, C₃₃ = 244, C₄₄ = 46.5, C₅₅ = 49.1, C₆₆ = 37.9.", "A polycrystal, by Hill's mean: bulk modulus 129 GPa, shear modulus 47.6 GPa, Young's modulus 127 GPa, Poisson's ratio 0.34."]}, "run_times": {"this_calculation": ["The learned potential PET-OMat, finite-difference Hessian to precondition DFT's relaxation, 7 runs (28 atoms): 16 to 18 s each on 4 vCPUs (AMD EPYC), summing to 2.0 min.", "VASP, MS2 relaxation in a fixed cell for the elastic constants, 7 runs (28 atoms, 60 k-points, spin-polarised): from 17 min (2 steps) to 43 min (6 steps) on 32 vCPUs, summing to 3.1 h.", "Together these used 99 vCPU-hours."]}}